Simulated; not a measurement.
{"formula": "CaPdUSe3", "space_group": "P2_1/m", "property": "Bader charges", "method": {"name": "r²SCAN, with Bader's analysis of the density", "program": "our DFT code", "known_error": "In our tests on over 100 crystals, our DFT code's and VASP's mean charges of an element differed by 0.01 e in the median, and by about 0.3 e at most, in perchlorates, where our DFT code's match a calculation with all the electrons."}, "notes": ["Sites are numbered by element in the order of the structure's list, and are given only where an element's atoms differ by 0.05 e or more.", "A Bader charge is not an oxidation state: in a salt it's usually smaller, and in an alloy it also counts how the atoms share the space.", "Our own script averages the atoms' charges, and gives any maximum of the density on a bond between two like atoms of a non-metal or metalloid to those atoms.", "Electrons between the atoms, as in an electride, count as an atom's unless the density has a maximum there.", "The values leave out spin–orbit coupling.", "The remaining notes are on the crystal's structure and ground state.", "A partly filled 5f shell has several states in r²SCAN, and a calculation can end in one that is up to 0.1 eV per atom above the lowest, with another gap and another ranking of the magnetic orders. In our tests, r²SCAN's volumes for metals with moments on uranium ran from 4% too small to 7% too large.", "DFT can miss strong correlation in the 5f bands of uranium, so the real states at the Fermi level may be quite different.", "r²SCAN can give a metal moments that are too large, or that the real one lacks, and can choose the wrong order."], "caution": "The crystal's structure or ground state is in some doubt; see the notes after the results.", "values": {"mean_charges_e": {"Ca": 1.51, "Pd": -0.17, "U": 1.87, "Se": -1.07}, "charges_of_unlike_sites_e": {"Se1": -1.12, "Se2": -1.23, "Se3": -0.85}, "mean_basin_volumes_Å3": {"Ca": 14.2, "Pd": 19.3, "U": 20.8, "Se": 31.1}}, "structure": {"cell": {"a": 7.807, "b": 4.053, "c": 9.755, "beta": 106.73}, "sites": [["Ca", "2e", 0.2531, 0.25, 0.2937], ["Pd", "2e", 0.1196, 0.25, 0.5565], ["U", "2e", 0.7, 0.25, 0.1771], ["Se", "2e", 0.0437, 0.25, 0.8179], ["Se", "2e", 0.5825, 0.25, 0.8628], ["Se", "2e", 0.6946, 0.25, 0.4634]], "relaxed_in": "r²SCAN", "starting_structure": "a calculated one from the Alexandria database"}, "ground_state": {"method": "r²SCAN", "program": "our DFT code", "energy_above_hull_meV_per_atom": 63, "magnetic_order": "ferromagnetic", "kind_of_order_is_decided_in_this_method": false}, "notes_on_the_results": {"notes": ["The remaining notes are on the crystal's structure and ground state.", "The ground state's moments on uranium are the spins alone, without the orbital moments that spin–orbit coupling brings. The real moments on uranium, and their order, may be quite different, and in many such metals they vanish.", "The magnetic order is undecided, since an order that lay near or below parallel spins in rougher runs has no final run on this structure.", "A distortion to a lower symmetry strains the crystal by up to 0.5% and shifts atoms by up to 0.03 Å, which is averaged out in the structure that is given."]}, "run_times": {"this_property": ["Our DFT code, r²SCAN single point with Bader charges, with its SCF unconverged (24 atoms, 144 k-points, spin-polarised): 21 min on 16 vCPUs (Intel Xeon).", "Our DFT code, r²SCAN single point with Bader charges (24 atoms, 144 k-points, spin-polarised): 43 min on 32 vCPUs (Intel Xeon).", "Together these used 29 vCPU-hours."]}}